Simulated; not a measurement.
{"formula": "InN", "crystal": "InN", "space_group": "P6_3mc", "property": "how much a point defect lowers the lattice thermal conductivity", "of": {"defect": "Y on In's site", "site": "2b (0.3333, 0.6667, -0.0022)", "charge": 0, "unpaired_electrons": 0, "guest's_distance_from_that_site_in_r²SCAN_Å": 0.03, "masses_amu": {"Y": 88.9, "In": 114.8}, "1e20_per_cm3_as_percent_of_the_atoms": 0.16}, "series": ["Defects on In's site in InN, at a charge of 0, as scatterers of heat", "Y on In's site in InN, at each charge, as a scatterer of heat", "Y on In's site in different crystals, at a charge of 0, as a scatterer of heat"], "method": {"programs": "VASP 6.6.1 for the forces, phono3py 4.13 for three-phonon scattering and the Boltzmann equation, FourPhonon 1.3 for four-phonon scattering, and our own scripts for the sum over the three lowest branches, isotope scattering (by Tamura's formula), relaxations, force constants and T-matrix", "steps": ["The defect's spin and starting structure were taken from a separate search of ours in VASP, among several structures. By that search's energies in r²SCAN, set against HSE06's band edges, this is its stable charge for Fermi levels from 0 to 0.68 eV above the valence-band top, in a gap of 0.68 eV.", "It was relaxed in r²SCAN in supercells of 72 and 192 sites, and from r²SCAN's structure in HSE06 and in PBEsol in 72, each at that method's own lattice constants. Since one k-point can distort a defect in the small supercell, r²SCAN relaxed it there with 3 symmetric ones, and the force that one alone then leaves was taken out of the other two methods' relaxations. Its distances and stretching constants are given for the large supercell in r²SCAN, and for the small one in the other two.", "In each of those, force constants were calculated for the guest and its first neighbours, and for any far-moved or spin-bearing atoms and their neighbours, by moves of ±0.02 Å, with symmetry used for equivalent atoms. In r²SCAN's small supercell that was done for the nearest 18 atoms, out to about the second neighbours, and every method takes the outer ones' part from there. HSE06 and PBEsol take the change from the small supercell to the large one from r²SCAN. Further out, to about 10 Å, the change in the force constants comes from the defect's strain and the pure crystal's third-order constants.", "Each phonon's rate of scattering is the T-matrix's, which holds to all orders for one defect in an endless crystal (after Mingo and others, 2010). It's averaged over the defect's orientations, multiplied by the concentration, and added to the phonon's other rates. A rate that is given for a frequency is a weighted mean over the phonons within about 12% of it, each scaled to it as the fourth power (or within about 20% and as the square, for the pure crystal's). So near a sharp resonance it can be far from the rate at that very frequency. Mass and bonds interfere, so their separate parts don't add up to the whole. A resonance here is a frequency at which one scattering channel's phase shift rises through an odd multiple of π/2, where that channel scatters as strongly as it can. It may be sharp or very broad, and is counted only if the shift goes on by at least 0.1π before it falls back. The shifts are found with the crystal's spectrum smoothed over about 0.2% of its highest frequency, so a resonance that needs a sharper feature of that spectrum, such as a flat band's edge, isn't counted. In 200 tests on coarser grids of frequencies and wavevectors, 96% gave the same result within 3%. In the others the lowest resonance moved by up to 60%, or was found on only one grid.", "The pure crystal was relaxed in each method, at 0 K and with no thermal expansion. HSE06's was relaxed in r²SCAN with the hybrid's change in the forces and stress added, as found in a supercell of 72 atoms.", "Its harmonic force constants come from moving each atom by ±0.02 Å, in r²SCAN in a supercell of 192 atoms. HSE06's and PBEsol's are those, plus the method's own difference from r²SCAN in 72 atoms. Each supercell has one k-point, away from Γ, and a cutoff of 420 eV. The dipoles' long-range part has VASP's Born charges in PBEsol, and the electronic permittivity in HSE06 from our DFT code. It's multiplied by 1.08 in HSE06 and 0.89 in PBEsol, as fitted to their distant force constants.", "Its third- and fourth-order constants were fitted to the forces in small, randomly shaken supercells, in r²SCAN and in PBEsol. HSE06 has no fit of its own. It takes r²SCAN's, with the third order multiplied by 1.02, the ratio of the two methods' cubic forces in one shaken supercell.", "The conductivity is the lattice's alone, with three-phonon, four-phonon and natural isotope scattering, and is a mean over directions unless one is named. Relaxation times were summed over a mesh of 10,625 wavevectors, except in the three lowest branches, which our own script summed over 6,000 distinct ones that crowd towards Γ. There the three- and four-phonon rates are interpolated, with the three-phonon ones near Γ calculated on meshes two and four times as fine. For longer waves than were calculated, both are taken to fall as the square of the frequency. What the full solution of the Boltzmann equation adds to the relaxation times' result was taken from a mesh of 2,025 wavevectors, and the tunnelling between branches was added."], "known_error": "This method missed our pass mark against measurements at 300 K. For 11 impurities that give few free carriers, r²SCAN's added thermal resistivity is typically off by a factor of 1.6, either way, where the mark was 1.5. The worst three are off by 2.5 to 3, and the conductivity itself typically by 22%. Of 21 pairs of their samples that differ clearly, 15 are in the right order. A twelfth impurity gave no result. The change in the force constants is cut off beyond the nearest atoms, in every method alike. Against r²SCAN's own forces for a frozen sound wave, on ten dopants, that put the bonds' part of the scattering off by about 10% in the middle of the acoustic band, and by a typical factor of 1.5 (2.7 at worst) at the lowest frequencies tested, either way. Against published calculations of 12 defects, r²SCAN's added resistivity is within 40% for nine. For three shallow dopants it's about two to four times smaller than theirs, which we haven't explained."}, "results": {"r²SCAN": {"mean_conductivity_at_300_K_W_per_m_K": {"pure": 114, "1e17 per cm³": 114, "1e18 per cm³": 113, "1e19 per cm³": 109, "1e20 per cm³": 83.3, "1e21 per cm³": 36.4}, "defects_per_cm3_that_lower_it_by": {"a tenth": 2.5e+19, "half": 3.6e+20}, "with_1e20_defects_per_cm3": {"fall_at_300_K_percent": 27, "added_thermal_resistivity_at_300_K_m_K_per_kW": 3.2, "conductivity_at_300_K_with_part_of_the_scattering_W_per_m_K": {"the change of mass alone": 98.7, "the change of the bonds alone": 91.7}, "other_conductivities_W_per_m_K": {"across c, at 300 K": {"pure": 111, "with_defects": 82.5}, "along c, at 300 K": {"pure": 120, "with_defects": 85.0}, "at 200 K": {"pure": 196, "with_defects": 125}, "at 400 K": {"pure": 78.2, "with_defects": 62.0}, "at 600 K": {"pure": 46.4, "with_defects": 40.1}, "with boundaries that limit free paths to 20 nm, at 300 K": {"pure": 12.7, "with_defects": 11.7}, "with boundaries that limit free paths to 100 nm, at 300 K": {"pure": 35.3, "with_defects": 29.5}, "with boundaries that limit free paths to 1000 nm, at 300 K": {"pure": 80.0, "with_defects": 59.1}}, "below_which_half_of_the_heat_is_carried_by_relaxation_times_at_300_K": {"frequency_THz": {"pure": 2.7}, "free_path_nm": {"pure": 260}}, "mean_scattering_rates_of_phonons_at_300_K_per_ns": {"0.5 THz": {"by_the_defects": 0.019, "by_their_mass_alone": 0.001, "by_their_bonds_alone": 0.018, "in_the_pure_crystal": 1.4}, "1 THz": {"by_the_defects": 0.28, "by_their_mass_alone": 0.017, "by_their_bonds_alone": 0.27, "in_the_pure_crystal": 3.0}, "1.5 THz": {"by_the_defects": 1.3, "by_their_mass_alone": 0.089, "by_their_bonds_alone": 1.3, "in_the_pure_crystal": 5.3}, "2 THz": {"by_the_defects": 3.9, "by_their_mass_alone": 0.32, "by_their_bonds_alone": 5.0, "in_the_pure_crystal": 11}, "3 THz": {"by_the_defects": 7.7, "by_their_mass_alone": 3.8, "by_their_bonds_alone": 9.0, "in_the_pure_crystal": 38}, "4 THz": {"by_the_defects": 13, "by_their_mass_alone": 7.1, "by_their_bonds_alone": 4.7, "in_the_pure_crystal": 25}}}, "lowest_resonance": "none up to 5.7 THz, below which over 90% of the pure crystal's heat is carried", "the_guest's_neighbours": [{"to": "3 N", "distance_Å": 2.24, "stretching_constant_eV_per_Å2": 7.7}, {"to": "1 N", "distance_Å": 2.25, "stretching_constant_eV_per_Å2": 7.0}], "In's_neighbours_in_the_pure_crystal": [{"to": "3 N", "distance_Å": 2.16, "stretching_constant_eV_per_Å2": 7.0}, {"to": "1 N", "distance_Å": 2.17, "stretching_constant_eV_per_Å2": 6.5}], "principal_stiffnesses_against_moving_that_atom_alone_eV_per_Å2": {"Y": [14.5, 16.8, 16.8], "In in the pure crystal": [13.9, 14.7, 14.7]}}, "HSE06": {"mean_conductivity_at_300_K_W_per_m_K": {"pure": 128, "1e17 per cm³": 128, "1e18 per cm³": 127, "1e19 per cm³": 122, "1e20 per cm³": 92.8, "1e21 per cm³": 40.6}, "defects_per_cm3_that_lower_it_by": {"a tenth": 2.4e+19, "half": 3.5e+20}, "with_1e20_defects_per_cm3": {"fall_at_300_K_percent": 27, "added_thermal_resistivity_at_300_K_m_K_per_kW": 3.0, "conductivity_at_300_K_with_part_of_the_scattering_W_per_m_K": {"the change of mass alone": 109, "the change of the bonds alone": 103}, "other_conductivities_W_per_m_K": {"across c, at 300 K": {"pure": 126, "with_defects": 92.3}, "along c, at 300 K": {"pure": 132, "with_defects": 93.7}, "at 200 K": {"pure": 221, "with_defects": 139}, "at 400 K": {"pure": 87.6, "with_defects": 68.9}, "at 600 K": {"pure": 52.0, "with_defects": 44.7}, "with boundaries that limit free paths to 20 nm, at 300 K": {"pure": 13.3, "with_defects": 12.2}, "with boundaries that limit free paths to 100 nm, at 300 K": {"pure": 37.6, "with_defects": 31.3}, "with boundaries that limit free paths to 1000 nm, at 300 K": {"pure": 87.7, "with_defects": 64.0}}, "below_which_half_of_the_heat_is_carried_by_relaxation_times_at_300_K": {"frequency_THz": {"pure": 2.8}, "free_path_nm": {"pure": 280}}, "mean_scattering_rates_of_phonons_at_300_K_per_ns": {"0.5 THz": {"by_the_defects": 0.015, "by_their_mass_alone": 0.00091, "by_their_bonds_alone": 0.015, "in_the_pure_crystal": 1.1}, "1 THz": {"by_the_defects": 0.22, "by_their_mass_alone": 0.015, "by_their_bonds_alone": 0.22, "in_the_pure_crystal": 2.6}, "1.5 THz": {"by_the_defects": 1.0, "by_their_mass_alone": 0.078, "by_their_bonds_alone": 1.1, "in_the_pure_crystal": 4.8}, "2 THz": {"by_the_defects": 3.1, "by_their_mass_alone": 0.28, "by_their_bonds_alone": 3.8, "in_the_pure_crystal": 9.6}, "3 THz": {"by_the_defects": 9.6, "by_their_mass_alone": 3.5, "by_their_bonds_alone": 12, "in_the_pure_crystal": 38}, "4 THz": {"by_the_defects": 11, "by_their_mass_alone": 7.1, "by_their_bonds_alone": 4.2, "in_the_pure_crystal": 25}}}, "lowest_resonance": "none up to 5.9 THz, below which over 90% of the pure crystal's heat is carried", "the_guest's_neighbours": [{"to": "3 N", "distance_Å": 2.22, "stretching_constant_eV_per_Å2": 7.9}, {"to": "1 N", "distance_Å": 2.24, "stretching_constant_eV_per_Å2": 7.0}], "In's_neighbours_in_the_pure_crystal": [{"to": "4 N", "distance_Å": 2.16, "stretching_constant_eV_per_Å2": 6.9}], "principal_stiffnesses_against_moving_that_atom_alone_eV_per_Å2": {"Y": [14.9, 17.2, 17.2], "In in the pure crystal": [14.2, 15.1, 15.1]}}, "PBEsol": {"mean_conductivity_at_300_K_W_per_m_K": {"pure": 109, "1e17 per cm³": 109, "1e18 per cm³": 108, "1e19 per cm³": 104, "1e20 per cm³": 80.4, "1e21 per cm³": 35.2}, "defects_per_cm3_that_lower_it_by": {"a tenth": 2.6e+19, "half": 3.7e+20}, "with_1e20_defects_per_cm3": {"fall_at_300_K_percent": 26, "added_thermal_resistivity_at_300_K_m_K_per_kW": 3.2, "conductivity_at_300_K_with_part_of_the_scattering_W_per_m_K": {"the change of mass alone": 94.9, "the change of the bonds alone": 88.0}, "other_conductivities_W_per_m_K": {"across c, at 300 K": {"pure": 106, "with_defects": 79.6}, "along c, at 300 K": {"pure": 115, "with_defects": 81.9}, "at 200 K": {"pure": 188, "with_defects": 121}, "at 400 K": {"pure": 74.4, "with_defects": 59.5}, "at 600 K": {"pure": 43.9, "with_defects": 38.2}, "with boundaries that limit free paths to 20 nm, at 300 K": {"pure": 12.3, "with_defects": 11.3}, "with boundaries that limit free paths to 100 nm, at 300 K": {"pure": 33.9, "with_defects": 28.5}, "with boundaries that limit free paths to 1000 nm, at 300 K": {"pure": 76.4, "with_defects": 57.1}}, "below_which_half_of_the_heat_is_carried_by_relaxation_times_at_300_K": {"frequency_THz": {"pure": 2.6}, "free_path_nm": {"pure": 280}}, "mean_scattering_rates_of_phonons_at_300_K_per_ns": {"0.5 THz": {"by_the_defects": 0.02, "by_their_mass_alone": 0.0011, "by_their_bonds_alone": 0.02, "in_the_pure_crystal": 1.4}, "1 THz": {"by_the_defects": 0.3, "by_their_mass_alone": 0.018, "by_their_bonds_alone": 0.29, "in_the_pure_crystal": 3.1}, "1.5 THz": {"by_the_defects": 1.4, "by_their_mass_alone": 0.095, "by_their_bonds_alone": 1.4, "in_the_pure_crystal": 5.5}, "2 THz": {"by_the_defects": 4.1, "by_their_mass_alone": 0.35, "by_their_bonds_alone": 5.2, "in_the_pure_crystal": 11}, "3 THz": {"by_the_defects": 6.3, "by_their_mass_alone": 3.8, "by_their_bonds_alone": 6.6, "in_the_pure_crystal": 37}, "4 THz": {"by_the_defects": 15, "by_their_mass_alone": 7.1, "by_their_bonds_alone": 5.1, "in_the_pure_crystal": 23}}}, "lowest_resonance": "none up to 5.5 THz, below which over 90% of the pure crystal's heat is carried", "the_guest's_neighbours": [{"to": "3 N", "distance_Å": 2.22, "stretching_constant_eV_per_Å2": 7.9}, {"to": "1 N", "distance_Å": 2.23, "stretching_constant_eV_per_Å2": 7.2}], "In's_neighbours_in_the_pure_crystal": [{"to": "4 N", "distance_Å": 2.16, "stretching_constant_eV_per_Å2": 6.8}], "principal_stiffnesses_against_moving_that_atom_alone_eV_per_Å2": {"Y": [14.5, 16.5, 16.5], "In in the pure crystal": [13.5, 14.2, 14.2]}}}, "agreement": "At 300 K, 1e20 of these defects per cm³ lower the mean conductivity by 27% in r²SCAN, 27% in HSE06 and 26% in PBEsol. So the methods agree closely on the added resistivity, whose largest value is 1.10 times the smallest. Beside that of the In that it replaces, the guest's mean stiffness is 11% higher in r²SCAN, 11% higher in HSE06 and 13% higher in PBEsol. In r²SCAN and PBEsol the change of the bonds alone scatters more than that of mass; in HSE06 the changes of mass and of the bonds scatter about equally. None of them has a resonance in the range that was searched.", "structure": {"host": {"cell_in_Å": {"r²SCAN": {"a": 3.552, "c": 5.729}, "HSE06": {"a": 3.541, "c": 5.712}, "PBEsol": {"a": 3.538, "c": 5.716}}, "sites_in_r²SCAN": [["In", "2b", 0.3333, 0.6667, -0.0022], ["N", "2b", 0.3333, 0.6667, 0.3772]], "starting_structure": "a measured one from the Crystallography Open Database"}, "the_guest's_place_in_r²SCAN_as_fractions_of_the_cell": [0.333, 0.666, 0.992], "nearby_atoms_in_r²SCAN_in_Å_from_the_guest_with_x_along_a_and_y_in_the_plane_of_a_and_b": [["Y", 0.0, 0.0, 0.0], ["N", -1.84, -1.06, -0.68], ["N", 1.85, -1.06, -0.68], ["N", 0.0, 2.13, -0.68], ["N", 0.0, 0.0, 2.25], ["N", 0.0, 0.0, -3.48], ["In", 1.8, -1.04, -2.85], ["In", 0.0, 2.08, -2.85], ["In", -1.8, -1.04, -2.85], ["In", 1.78, -1.03, 2.92], ["In", 0.0, 2.06, 2.92], ["In", -1.78, -1.03, 2.92], ["In", -1.78, 3.11, 0.03], ["In", 1.8, -3.09, 0.03], ["In", 3.58, -0.01, 0.03], ["In", 1.78, 3.1, 0.03], ["In", -3.58, -0.01, 0.03], ["In", -1.79, -3.09, 0.03]]}, "notes": {"on all the methods": ["These values are for this defect alone, spread at random, with no clusters or precipitates. The higher concentrations may be far more than the crystal can dissolve.", "Spin–orbit coupling is left out.", "In r²SCAN, the added resistivity at 1e20 per cm³ changes by 1.6% without the finest mesh of wavevectors, by relaxation times, and by 6.5% if the second neighbours' own force constants come from the strain alone.", "The pure crystal's band gap closes, or nearly so, at Γ in PBEsol. The supercells' k-points avoid Γ, and have a gap.", "The pure crystal's own force constants and scattering rates were calculated once beforehand, in 780 core-hours, which the runs below leave out."]}, "run_times": ["r²SCAN relaxation in VASP, 2 runs (72 to 192 atoms): 869 to 2,551 s each on 32 vCPUs (AMD EPYC, Intel Xeon).", "r²SCAN relaxation in VASP (72 atoms): 160 s on 16 vCPUs (AMD EPYC).", "r²SCAN force constants in VASP, 3 runs (72 atoms): 1,625 to 2,809 s each on 16 vCPUs (AMD EPYC, Intel Xeon).", "the change in the force constants, and the supercell's stability, 4 runs: 1 to 2 s each on 4 vCPUs (AMD EPYC, Intel Xeon).", "r²SCAN force constants in VASP, 3 runs (192 atoms): 3,497 to 5,633 s each on 32 vCPUs (AMD EPYC, Intel Xeon).", "the T-matrix, and the Boltzmann equation in phono3py, 3 runs: 170 to 212 s each on 16 vCPUs (AMD EPYC, Intel Xeon).", "the scattering's phase shifts, for any resonances, 3 runs: 54 to 85 s each on 16 vCPUs (AMD EPYC).", "HSE06 relaxation in VASP (72 atoms): 953 s on 32 vCPUs (AMD EPYC).", "HSE06 force constants in VASP, 3 runs (72 atoms): 1,805 to 3,499 s each on 32 vCPUs (AMD EPYC, Intel Xeon).", "PBEsol relaxation in VASP (72 atoms): 188 s on 16 vCPUs (Intel Xeon).", "PBEsol force constants in VASP (72 atoms): 1,310 s on 16 vCPUs (AMD EPYC)."]}